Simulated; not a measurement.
{"formula": "Li2MgGeCl6", "space_group": "R3", "property": "relaxed structure and formation energy", "method": {"name": "r²SCAN", "program": "dft", "known_error": "On oxides and halides in our tests, it missed measured formation enthalpies by 0.07 eV per atom and volumes by 1% on average. Its competing phases and elements may have used any of our builds. Put on one zero, their energies agreed within 0.13 meV per atom in nine of ten, but about one magnetic run in fifty ended in another state."}, "notes": ["A learned potential took the relaxation's first steps, and DFT finished it. No distortion of lower symmetry was looked for, except any that an order of spins or orbitals brings, so the crystal may be unstable against one.", "The hull is built from a list of measured and predicted phases of these elements, in the same method. Most of those were relaxed by a learned potential and then loosely by DFT, which in a few left the potential's cell as it was.", "A label such as Li1 counts that element's sites, in the structure's order.", "The formation energy is relative to bcc Li, hcp Mg, diamond Ge and Cl₂ molecules.", "Our list of phases has no other structure of this formula, so none was compared.", "The gap of a halide in r²SCAN is typically 25 to 35% too narrow, by our tests."], "values": {"formation_energy_eV_per_atom": -1.702, "energy_above_hull_meV_per_atom": 53, "cohesive_energy_eV_per_atom": 3.36, "band_gap_eV": 4.28, "gap_is_direct": false, "least_direct_gap_eV": 4.3, "density_g_per_cm3": 2.55, "volume_Å3_per_atom": 21.11, "magnetic_order": "none", "dimensions_of_bonding": 3, "is_polar": true, "nearest_neighbours_Å": {"Mg–Cl": 2.49, "Li–Cl": 2.5, "Ge–Cl": 2.62}, "neighbours": {"Li1": "6 Cl (3 at 2.50 and 3 at 2.65 Å) [LiCl₆ octahedron, angles 85 to 98°]", "Li2": "6 Cl (3 at 2.50 and 3 at 2.70 Å) [LiCl₆ octahedron, angles 78 to 99°]", "Mg": "6 Cl (3 at 2.49 and 3 at 2.55 Å) [MgCl₆ octahedron, angles 84 to 97°]", "Ge": "6 Cl (3 at 2.62 and 3 at 2.73 Å) [GeCl₆ octahedron, angles 83 to 98°]", "Cl1": "2 Li at 2.50 and 2.70 Å, 1 Mg at 2.55 Å and 1 Ge at 2.62 Å", "Cl2": "1 Mg at 2.49 Å, 2 Li at 2.50 and 2.65 Å and 1 Ge at 2.73 Å"}, "shortest_distances_of_other_pairs_Å": {"Li–Ge": 3.41, "Li–Mg": 3.47}, "lowest_mixture_of_other_formulas": [{"formula": "Li2MgCl4", "space_group": "Imma", "share_of_atoms": 0.7, "formation_energy_eV_per_atom": -2.116, "structure_is_from": "the Materials Project"}, {"formula": "GeCl4", "space_group": "P2_1/c", "share_of_atoms": 0.25, "formation_energy_eV_per_atom": -1.099, "structure_is_from": "the Materials Project"}, {"formula": "Ge", "share_of_atoms": 0.05}], "energy_above_that_mixture_meV_per_atom": 53}, "structure": {"cell": {"a": 6.422, "c": 17.729}, "sites": [["Li", "3a", 0, 0, 0], ["Li", "3a", 0, 0, 0.4932], ["Mg", "3a", 0, 0, 0.6889], ["Ge", "3a", 0, 0, 0.1926], ["Cl", "9b", 0.0128, 0.7001, 0.5976], ["Cl", "9b", 0.0117, 0.3401, 0.7596]], "relaxed_in": "r²SCAN", "before_relaxation": {"source": "a calculated one from the Alexandria database", "space_group": "R3", "cell": {"a": 6.491, "c": 17.853}, "sites": [["Li", "3a", 0, 0, 0], ["Li", "3a", 0, 0, 0.4958], ["Mg", "3a", 0, 0, 0.6903], ["Ge", "3a", 0, 0, 0.1928], ["Cl", "9b", 0.0117, 0.7012, 0.599], ["Cl", "9b", 0.0141, 0.3412, 0.7611]]}}, "notes_on_the_results": {"notes": ["Through its 6 Cl, Li1 shares a face with 1 Ge, edges with 3 Mg, and corners with 6 Li (Li–Cl–Li 130 to 136°) and 3 Ge. Through its 6 Cl, Li2 shares a face with 1 Mg, edges with 3 Ge, and corners with 6 Li (Li–Cl–Li 130 to 136°) and 3 Mg. Through its 6 Cl, Mg shares a face with 1 Li, edges with 3 Li, and corners with 3 Li and 6 Ge. Through its 6 Cl, Ge shares a face with 1 Li, edges with 3 Li, and corners with 3 Li and 6 Mg.", "No moments survive from a start with parallel spins.", "The band gap is indirect, from a point near k = (0, 0.25, 1.2) to the zone-boundary point k = (0, 0, 1.5). The least direct gap lies at the zone-boundary point k = (0, 0, 1.5). Here k is in the reciprocal axes of the conventional cell."]}, "run_times": {"relaxation_and_ground_state": ["The learned potential PET-MAD, first guess at the structure, which DFT may not use (10 atoms): 12 s on 4 vCPUs (AMD EPYC).", "r²SCAN single point, 2 runs (10 atoms): 14 s (4×4×4 k-mesh, spin-polarised) and 20 s (6×6×6 k-mesh) on 4 vCPUs (Intel Xeon).", "r²SCAN relaxation (10 atoms, 4×4×4 k-mesh, 4 steps): 17 s on 4 vCPUs (Intel Xeon).", "r²SCAN single point with band energies, 3 runs (10 atoms, 4×4×4 k-mesh): from 13 s (bands at 22 k-points) to 23 s (bands at 69 k-points) on 4 vCPUs (Intel Xeon), summing to 58 s.", "Together these used 8.1 vCPU-minutes."]}}